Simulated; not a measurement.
{"formula": "BaAgP3O9", "space_group": "P2_12_12_1", "property": "point defect", "of": {"defect": "K on Ba's site"}, "method": {"name": "r²SCAN supercell at one k-point, searched from several starting structures in PBEsol, corrected for its size, and set against HSE06's band edges", "program": "VASP 6.6.1, with our DFT code for the band edges and the permittivity, and pydefect 0.10.1 for the correction", "known_error": "Twenty-four acceptors' levels were 0.26 eV from measured ones on average, and mostly too deep; formation energies were 0.5 eV off for Schottky and Frenkel pairs, nearly all in halides, and a like calculation of neutral oxygen vacancies was 0.8 eV off."}, "notes": ["Charges from +1 to −1 were calculated, in a supercell of 112 atoms whose images lie 11.8 Å apart. There, at one mean-value k-point, away from Γ, VASP relaxed eight defect structures with PBEsol, and then, with r²SCAN, the best at each charge that the defect held. A relaxation stops, often at its first step in the second functional, once it is predicted to gain under 4 meV more in the first or 8 meV in the second, and that gain is counted. One that runs out of steps may have up to 50 meV left. The size correction (after Kumagai and Oba) uses a static permittivity of 6.3 to 7.2 by axis.", "Only the nearest neighbours are listed, so longer bonds may be left out.", "The remaining notes are on the crystal's structure and ground state.", "r²SCAN puts Cu's and Ag's filled d levels too high, so such a compound's gap is typically 0.8 to 1.5 eV too narrow, and can close."], "caution": "Some of these results are doubtful; see the notes after them.", "structure": {"cell": {"a": 5.91, "b": 11.113, "c": 12.358}, "sites": [["Ag", "4a", 0.1029, 0.0166, 0.3665], ["Ba", "4a", 0.0958, 0.3904, 0.4187], ["P", "4a", 0.0896, 0.2956, 0.6854], ["P", "4a", 0.1055, 0.6537, 0.6432], ["P", "4a", 0.1113, 0.9138, 0.6317], ["O", "4a", -0.0075, 0.0627, 0.9308], ["O", "4a", 0.0139, 1.001, 0.5526], ["O", "4a", 0.0837, 0.1797, 0.763], ["O", "4a", 0.0766, 0.4021, 0.7732], ["O", "4a", 0.1062, 0.7815, 0.5806], ["O", "4a", 0.1154, 0.7979, 0.886], ["O", "4a", 0.1633, 0.0587, 0.1796], ["O", "4a", 0.1733, 0.3673, 0.1978], ["O", "4a", 0.1886, 0.6994, 0.1287]], "relaxed_in": "r²SCAN", "starting_structure": "a measured one from the Crystallography Open Database"}, "values": {"stable_charges": null, "transition_levels": null, "formation_energy_with_fermi_level_at_valence_band_top_eV": null, "formation_energy_with_fermi_level_in_mid_gap_eV": null}, "ground_state": {"method": "r²SCAN", "program": "our DFT code", "energy_above_hull_meV_per_atom": 0, "magnetic_order": "none"}, "notes_on_the_results": {"notes": ["The band edges are HSE06's, by our DFT code, 5.1 eV apart. Aligned by the mean electrostatic potential, HSE06's valence-band top lies 1.03 eV below r²SCAN's, and its conduction-band bottom 0.46 eV above r²SCAN's, whose gap is 3.65 eV with the supercell's settings. Unless it is said below, a deep level stays put while those edges move, so its depth changes by that edge's shift.", "The defect's levels aren't settled, since at a charge of +1 and 0 a run didn't finish or didn't settle.", "The study goes on without counting those runs of the defect, so none of the numbers below is settled. That leaves no calculated state at a charge of +1, though one there may be stable. It may lie far lower, so any formation energy below may be far too high, and any charge beyond those that were calculated is a guess. As the Fermi level rises through the gap, the defect's charge goes from 0 to −1. (0/−1) lies 1.91 eV above the valence-band top and 3.21 eV below the conduction-band bottom: its hole traps itself on a single Ag (one with 3 O neighbours). That comes from the closed shell's own orbital, counted from the band edge, which avoids the self-interaction that spreads such a carrier. This level moves with that edge, so HSE06's shift is no part of its depth.", "At a charge of −1, it has 8 O at 2.73 to 3.17 Å, where Ba had 8 O at 2.71 to 3.06 Å. At a charge of 0 the defect has the trapped hole. 79% of its orbital is on one Ag. The Ag's 3 bonds to O, of 2.33 to 2.38 Å, shorten by between 0.17 and 0.21 Å.", "Formation energy, not settled: −1.21 eV with the Fermi level in mid-gap (−0.56 eV at the valence-band top and −3.78 eV at the conduction-band bottom), under the conditions of growth that favour the defect most, with chemical potentials, counted from the elements at 0 K, of −4.22 eV for K and −8.50 eV for Ba, in equilibrium with O₂ gas at 1000 K and 1 bar, solid AgPO₃ from the Materials Project, solid Ba₂P₆O₁₇ from the Materials Project and solid KAgP₂O₆ from the Materials Project. Where the energy is below zero, the defect would form until it had moved the Fermi level.", "At a charge of 0 the defect can capture an electron from the conduction-band bottom, which frees 3.21 eV. Its luminescence isn't settled, since its levels aren't, so these numbers are only for information. The atoms then move, by 5.4 amu^½ Å in mass-weighted distance, and give 1.28 eV to phonons, so the emission peaks at 1.93 eV. Of that relaxation, 0.35 eV is the correction for the cell's size, mostly for the ions' polarisation beyond it. The motion and its forces are only those within the cell. By the forces that set off that motion, the phonons' mean energy is 70 meV, and so the Huang–Rhys factor is 18. That makes the band 0.70 eV wide at half its height in the cold, and 0.75 eV at 300 K. The two states' parabolas cross 0.73 eV up, which is the classical barrier to capture without light. Any error in HSE06's gap passes into these energies.", "At a charge of +1 and 0 at least one starting structure didn't settle, or rearranged the whole cell, and is left out."]}, "run_times": {"this_property": ["Our DFT code, r²SCAN single point (56 atoms, 12 k-points): 60 s on 4 vCPUs (AMD EPYC).", "Our DFT code, HSE06 single point with band energies (56 atoms, 8 k-points, bands at 1 k-point): 4.8 min on 32 vCPUs (AMD EPYC).", "Our DFT code, r²SCAN single point with band energies (56 atoms, 45 k-points, bands at 4 k-points): 41 s on 16 vCPUs (AMD EPYC).", "Our DFT code, r²SCAN DFPT Γ-point phonons, permittivity and Born charges with their ground state (56 atoms, 12 k-points, further k-points of its own for the field's response): 6.8 min on 16 vCPUs (AMD EPYC).", "pydefect, finite-size charge corrections, 14 runs: 3 to 5 s each on 4 vCPUs (AMD EPYC), summing to 44 s.", "Its runs, timed or not, include those on the perfect crystal, and any on an element, but not those behind its hull of competing phases."]}}